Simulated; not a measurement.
{"formula": "FeSi2", "space_group": "Cmce", "property": "self-trapping of a carrier as a small polaron", "of": {"carrier": "electron"}, "method": {"name": "r²SCAN supercell at one k-point, searched from several distortions in PBEsol, with the carrier's self-interaction avoided by taking its energy from an orbital of the distorted, neutral cell and its forces from a run with a twentieth of it", "program": "VASP 6.6.1, with our DFT code for the permittivities", "known_error": "In 34 cases in oxides and halides, of which only three were free holes, it agreed with measurement on whether a carrier traps itself."}, "notes": ["A starting distortion around a single atom was calculated for Fe, and for no other element. The ions of Fe are kept low-spin, and the method hasn't been tested on them.", "The remaining notes are on the crystal's structure and ground state.", "In an intermetallic compound, boride, carbide or silicide of a transition metal, the gap in r²SCAN can be too wide as well as too narrow."], "structure": {"cell": {"a": 9.815, "b": 7.704, "c": 7.755}, "sites": [["Fe", "8d", 0.2168, 0, 0], ["Fe", "8f", 0, 0.1932, 0.1878], ["Si", "16g", 0.1267, 0.0444, 0.727], ["Si", "16g", 0.1282, 0.2265, 0.4506]], "relaxed_in": "r²SCAN", "starting_structure": "a measured one from the Crystallography Open Database"}, "values": {"trapping_energy_eV": 0.0}, "ground_state": {"method": "r²SCAN", "program": "our DFT code", "energy_above_hull_meV_per_atom": 0, "magnetic_order": "none"}, "notes_on_the_results": {"notes": ["The supercell has 72 atoms, and its images lie 9.8 Å apart. In that cell, at one mean-value k-point, away from Γ, VASP relaxed three starting distortions with PBEsol, in which none bound the electron, and then the likeliest of them with r²SCAN. In r²SCAN, at that k-point, the undistorted cell's lowest empty orbital is 92% on Fe and 8% on Si, counting only what lies within spheres about the atoms, which would miss much of it if it is s-like.", "No self-trapped electron was found. From the likeliest starting structure it spread too far to count as localised in both functionals, even when the forces that it exerts on the atoms were artificially increased. So the trapping energy is given as 0. A large polaron, wider than the cell, isn't ruled out."]}, "run_times": {"this_property": ["Our DFT code, r²SCAN single point (24 atoms, 36 k-points): 13 s on 4 vCPUs (AMD EPYC).", "Our DFT code, r²SCAN DFPT Γ-point phonons, permittivity and Born charges with their ground state (24 atoms, 72 k-points, further k-points of its own for the field's response): 91 s on 16 vCPUs (AMD EPYC)."]}}